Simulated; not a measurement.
{"formula": "La3Cu2Ag", "space_group": "P-3m1", "property": "Bader charges", "method": {"name": "r²SCAN, with Bader's analysis of the density", "program": "our DFT code", "known_error": "In our tests on over 100 crystals, our DFT code's and VASP's mean charges of an element differed by 0.01 e in the median, and by about 0.3 e at most, in perchlorates, where our DFT code's match a calculation with all the electrons."}, "notes": ["Sites are numbered by element in the order of the structure's list, and are given only where an element's atoms differ by 0.05 e or more.", "A Bader charge is not an oxidation state: in a salt it's usually smaller, and in an alloy it also counts how the atoms share the space.", "Our own script averages the atoms' charges, and gives any maximum of the density on a bond between two like atoms of a non-metal or metalloid to those atoms.", "Electrons between the atoms, as in an electride, count as an atom's unless the density has a maximum there."], "structure": {"cell": {"a": 5.246, "c": 12.838}, "sites": [["La", "2c", 0, 0, 0.2401], ["La", "2d", "1/3", "2/3", 0.0717], ["La", "2d", "1/3", "2/3", 0.5827], ["Cu", "1a", 0, 0, 0], ["Cu", "1b", 0, 0, 0.5], ["Cu", "2d", "1/3", "2/3", 0.8288], ["Ag", "2d", "1/3", "2/3", 0.3273]], "relaxed_in": "r²SCAN", "starting_structure": "a calculated one from the Alexandria database"}, "values": {"mean_charges_e": {"La": 1.25, "Cu": -1.23, "Ag": -1.28}, "charges_of_unlike_sites_e": {"La1": 1.28, "La2": 1.19, "La3": 1.27, "Cu1": -1.31, "Cu2": -1.21, "Cu3": -1.2}, "mean_basin_volumes_Å3": {"La": 24.4, "Cu": 25.4, "Ag": 29.0}}, "ground_state": {"method": "r²SCAN", "program": "our DFT code", "energy_above_hull_meV_per_atom": 48, "magnetic_order": "none"}, "run_times": {"this_property": ["Our DFT code, r²SCAN single point with Bader charges (12 atoms, 400 k-points): 14 s on 16 vCPUs (Intel Xeon)."]}}